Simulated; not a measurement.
{"compound": "W(C9H14Si)2", "formula": "C18H28Si2W", "g_per_mol": 484.4, "ligands_with_charges_guessed_from_their_bond_lengths": {"C9H14Si": "C[Si](C)(C)c1ccccc1, bound by 6 C in the start"}, "crystal": "This packing is hypothetical. The start is the measured structure of Cr(C9H14Si)2 (at 100 K, Braunschweig and Kupfer, 2006, doi:10.1107/S1600536806049154; COD 2211547), with its Cr replaced by W. A real crystal of the compound, if there is one, may pack or join in another way, which would probably make it less volatile. As it's used here, it's in P2_12_12_1 and is made of molecules, with 4 C18H28Si2W in a primitive cell.", "method": "Plane-wave PAW DFT in VASP 6.6.1, at 520 eV, without spin–orbit coupling. rev-vdW-DF2 relaxed the crystal, with its cell and in its starting symmetry unless a mode at Γ proved clearly unstable, and the free molecule. r²SCAN-D4, r²SCAN+rVV10 and, in all but the dearest crystals, PBE0-D4 are single points on those structures. The compound is taken to stay this crystal and to evaporate whole: melting, other crystal forms, the loss of a ligand and decomposition weren't calculated, so a value doesn't show that it can be sublimed. Each molecule is in a cube that keeps it over 9 Å from its images, with a dipole correction. The crystal's k-mesh is 3×1×1 for its energies, in a primitive cell of 6.3×17.2×16.9 Å, and repeats over at least 10.5 Å for its relaxation. PBE0's exact exchange is cut off at 7 Å in both phases. No larger or smaller molecule was tried in the vapour. Its vibrations weren't calculated, so it has no vapour pressure, and the crystal's stability is untested.", "known_errors": ["In a check against measurements, rev-vdW-DF2 met our marks for enthalpies and temperatures, but missed our mark for changes between like compounds. They're mostly halides, carbonyls, cyclopentadienyls and β-diketonates, with no amide or alkoxide. Some vibrations, single points and gases' shapes were redone after its first scores.", "On 69 measured crystals the enthalpy's mean error was 13% in rev-vdW-DF2, 13% in r²SCAN-D4, 19% in r²SCAN+rVV10 and 11% in PBE0-D4, with biases of +8%, +3%, +17% and +3%. Part of that is the measurements', as two of one compound differ by 13% on average, in the 39 that have several. In rev-vdW-DF2 the change between 92 like pairs was off by 14 kJ/mol (81% of its mean size), with the right sign in 40 of the 53 changes of 10 kJ/mol or more.", "On 29, the kelvins at which a measured pressure is reached were off by 8%, 12%, 8% and 12%, in that order of methods, and the pressures by a mean 1.0, 1.6, 1.0 and 1.7 powers of ten. For the 16 metal-organics, hypothetical packings included, log10 of the calculated pressure over the measured one averaged +1.2, +1.9, +0.1 and +2.4, and 9 M(acac)3's entropies of sublimation were 12 to 20% too high, which r²SCAN+rVV10's high enthalpies offset.", "Hypothetical packings were off by 24% in 25 enthalpies and 15% in 6 temperatures, in rev-vdW-DF2. The worst temperature, ZrBr4's, was off by -44%.", "A second DFT program, our DFT code, repeated 44 early crystals' static energies on the same structures. It differed by a mean 1.5% in r²SCAN+rVV10, but was always lower in rev-vdW-DF2: by 4 to 7% for compounds with carbon, and by up to 18% for halides.", "In small crystals, 680 eV (six tested) or finer grids (five) moved the static energies by 0.6% at most. Another 3 Å on the least vacuum and the mesh's least repeat (eleven) moved them by up to 0.3%, or 2% in SbI3. A larger cell for the vibrations moved six crystals' entropies by up to 1.6%, and their lowest optical modes by up to 7%, but in 39 whose first cell had forces of over 0.04 eV/Å it moved the entropy by up to 6%, and in 17 of those a low mode by 10 to 58%. ", "For a random 30 early molecules of over 35 atoms, a longer search of the gas's shapes, from another seed, gained at most 0.6 kJ/mol (0.3% of the static energy). "], "spin": {"net_unpaired_electrons": "0", "about": "The lowest that was found in r²SCAN, for the molecule relaxed in each of its lower spins. It's held in both phases, with the crystal's molecules parallel.", "others_in_kJ_per_mol_above_it": {"2": 111}}, "sublimation": [{"change": "W(C9H14Si)2, crystal → W(C9H14Si)2, gas", "static_energy_kJ_per_mol": {"rev-vdW-DF2": 128.4, "r²SCAN-D4": 115.1, "r²SCAN+rVV10": 132.1, "PBE0-D4": 114.9, "range": "17.2 kJ/mol, 14% of their mean size"}, "enthalpy_at_298_K_kJ_per_mol_guessed_as_2RT_less": {"rev-vdW-DF2": 123.5, "r²SCAN-D4": 110.1, "r²SCAN+rVV10": 127.1, "PBE0-D4": 110.0, "range": "17.1 kJ/mol, 15% of their mean size"}}], "parts_of_the_first_static_energy_kJ_per_mol": {"parting_the_rigid_molecules_in_rev-vdW-DF2": 134.3, "their_relaxing_in_the_gas_in_rev-vdW-DF2": -5.9, "the_D4_term_of_r²SCAN-D4": 82.0, "the_D4_term_of_PBE0-D4": 133.7}, "in_rev-vdW-DF2": {"mean_bonds_Å": {"relaxed_crystal": {"W–C": 2.29}, "gas": {"W–C": 2.283}}, "crystal": {"density_g_per_cm3": 1.747, "short_contacts_between_molecules_Å": {"C···H": 2.56, "C···C": 3.38, "H···H": 2.28}, "space_group": "P2_12_12_1", "hall_symbol": "P 2ac 2ab", "cell_Å_and_degrees": [6.335, 16.891, 17.215, 90.0, 90.0, 90.0], "fractional_sites": "W 0.5514 0.3686 0.3428; Si 0.5571 0.4549 0.5460; Si 0.5532 0.2739 0.1477; C 0.4151 0.5479 0.5156; C 0.4629 0.4263 0.6460; C 0.8491 0.4740 0.5484; C 0.2668 0.2460 0.1559; C 0.6153 0.2984 0.0434; C 0.7182 0.1875 0.1797; C 0.4228 0.2445 0.3684; C 0.6763 0.4931 0.3160; C 0.2607 0.3000 0.3855; C 0.6241 0.2519 0.4045; C 0.4776 0.4841 0.2784; C 0.8410 0.4376 0.3012; C 0.3008 0.3633 0.4382; C 0.6621 0.3148 0.4578; C 0.4422 0.4192 0.2272; C 0.8054 0.3736 0.2489; C 0.5017 0.3718 0.4758; C 0.6054 0.3624 0.2113; H 0.4279 0.5927 0.5620; H 0.2458 0.5374 0.5052; H 0.4840 0.5730 0.4623; H 0.5145 0.4705 0.6891; H 0.5268 0.3684 0.6642; H 0.2890 0.4229 0.6483; H 0.8857 0.5215 0.5902; H 0.9046 0.4926 0.4904; H 0.9392 0.4211 0.5658; H 0.2340 0.1919 0.1222; H 0.1616 0.2927 0.1334; H 0.2246 0.2347 0.2170; H 0.6011 0.2450 0.0069; H 0.7775 0.3210 0.0371; H 0.5065 0.3435 0.0201; H 0.7028 0.1389 0.1372; H 0.6670 0.1654 0.2368; H 0.8870 0.2020 0.1837; H 0.3936 0.1961 0.3275; H 0.7030 0.5424 0.3561; H 0.1052 0.2950 0.3581; H 0.7498 0.2097 0.3917; H 0.3498 0.5258 0.2902; H 0.9949 0.4439 0.3296; H 0.1747 0.4059 0.4499; H 0.8185 0.3196 0.4841; H 0.2865 0.4127 0.2003; H 0.9323 0.3307 0.2396"}, "gas": {"W(C9H14Si)2": {"search": "The learned potential OrbMol-v2 relaxed 24 shaken starts, with any groups turned, and no other isomer tried. DFT relaxed the shape that it has in the crystal's start, and the potential's lowest. The second ended lower, by 2.3 kJ/mol. One ring was then turned halfway to its next atom and it was relaxed again, which gained under 0.3 kJ/mol, if anything.", "ligand_atoms_at_bonding_distance": "W has 12 C", "dipole_D": 0.2, "structure_Å": "W 0.228 0.183 -0.493; Si 1.718 1.490 2.682; Si -2.630 -2.224 -0.709; C 0.185 1.072 3.691; C 3.251 1.201 3.740; C 1.674 3.293 2.143; C -2.378 -2.836 1.053; C -4.475 -2.186 -1.091; C -1.773 -3.373 -1.929; C 1.804 -1.295 -1.199; C -0.743 2.148 -1.095; C 1.290 -1.783 0.036; C 2.378 0.011 -1.235; C -1.361 1.727 0.116; C -0.779 1.275 -2.224; C 1.256 -0.955 1.189; C 2.385 0.818 -0.065; C -1.915 0.425 0.236; C -1.378 -0.008 -2.112; C 1.785 0.384 1.165; C -1.920 -0.492 -0.874; H 0.116 1.729 4.574; H 0.208 0.033 4.057; H -0.734 1.198 3.099; H 3.244 1.836 4.640; H 4.169 1.427 3.175; H 3.313 0.151 4.068; H 0.826 3.494 1.472; H 2.597 3.584 1.617; H 1.578 3.952 3.022; H -2.768 -3.862 1.162; H -2.908 -2.206 1.784; H -1.312 -2.845 1.328; H -4.925 -3.188 -1.004; H -4.660 -1.821 -2.115; H -5.010 -1.516 -0.399; H -2.141 -4.405 -1.805; H -0.682 -3.379 -1.782; H -1.970 -3.079 -2.973; H 1.807 -1.928 -2.089; H -0.297 3.142 -1.176; H 0.843 -2.781 0.078; H 2.794 0.400 -2.167; H -1.337 2.384 0.991; H -0.327 1.585 -3.169; H 0.794 -1.340 2.103; H 2.775 1.838 -0.141; H -2.321 0.111 1.203; H -1.334 -0.678 -2.977"}}}, "run_times": ["r²SCAN single point on a molecule, to choose its spin, in VASP, 4 runs (49 atoms): 94 to 160 s each on 16 vCPUs (AMD EPYC).", "rev-vdW-DF2 relaxation of a molecule in VASP, 4 runs (49 atoms): 1,973 to 5,954 s each on 16 vCPUs (AMD EPYC).", "rev-vdW-DF2 relaxation of a crystal and its cell in VASP (196 atoms): 3,894 s on 16 vCPUs (AMD EPYC).", "single points on a crystal, up to r²SCAN+rVV10, in VASP (196 atoms): 1,207 s on 16 vCPUs (Intel Xeon).", "single points on a crystal, up to PBE0, in VASP (196 atoms): 5,716 s on 16 vCPUs (AMD EPYC).", "rev-vdW-DF2 single point on a molecule in its crystal's shape, in VASP (49 atoms): 199 s on 16 vCPUs (AMD EPYC).", "a search of a molecule's shapes, with the learned potential OrbMol-v2 (49 atoms): 227 s on 8 vCPUs (AMD EPYC).", "single points on a molecule, up to r²SCAN+rVV10, in VASP (49 atoms): 466 s on 16 vCPUs (AMD EPYC).", "single points on a molecule, up to PBE0, in VASP (49 atoms): 641 s on 16 vCPUs (AMD EPYC)."]}